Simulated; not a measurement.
{"formula": "Pb2CdUO6", "space_group": "P2_1/c", "property": "spin–orbit splittings at the band edges", "method": {"name": "r²SCAN with spin–orbit coupling", "program": "dft", "known_error": "In our tests on 11 semiconductors with no atom heavier than tellurium, r²SCAN's split-off energies were typically 5% under the measured ones (in Carrier and Wei, arXiv:cond-mat/0403409), while its gaps are usually too narrow, and its spin splittings have had only one test against measurement (Sakano et al., arXiv:1205.3005)."}, "notes": ["The bands, and so the gap, were made self-consistent with spin–orbit coupling, with no atom moved.", "The crystal has an inversion, which with time reversal keeps every level twofold, so no band's spins are split.", "Coordinates of k are in the reciprocal axes of the conventional cell.", "The remaining notes are on the crystal's structure and ground state.", "Where empty 5f levels set the gap, that in r²SCAN can be far narrower than a hybrid functional's, and we haven't tested it against measurement.", "With spin–orbit coupling a gap in r²SCAN is usually too narrow, so it needn't be nearer the real one than the gap without."], "structure": {"cell": {"a": 5.884, "b": 6.1, "c": 10.408, "beta": 124.46}, "sites": [["Pb", "4e", 0.2453, 0.0462, 0.7341], ["Cd", "2a", 0, 0, 0], ["U", "2d", 0.5, 0, 0.5], ["O", "4e", 0.1672, 0.1742, 0.4751], ["O", "4e", 0.2774, 0.7255, 0.4518], ["O", "4e", 0.3497, 0.0415, 0.2577]], "relaxed_in": "r²SCAN", "starting_structure": "a calculated one from the Materials Project"}, "values": {"r²SCAN_gap_without_the_coupling_eV": 1.91, "r²SCAN_gap_with_the_coupling_eV": 1.69, "valence_top_at": "zone-boundary point k = (0.5, 0.5, −0.5)", "conduction_bottom_at": "near k = (0.31, 0.5, −0.04)", "valence_spin_splitting_meV": 0, "valence_spin_splitting_coefficient_α_eV_Å": 0, "conduction_spin_splitting_meV": 0, "conduction_spin_splitting_coefficient_α_eV_Å": 0}, "ground_state": {"method": "r²SCAN", "program": "dft", "energy_above_hull_meV_per_atom": 20, "magnetic_order": "none"}, "notes_on_the_results": {"notes": ["Without the coupling, neither edge is a threefold level that lies clear of the other bands, so no split-off energy is given."]}, "run_times": {"this_property": ["r²SCAN+SOC single point with band energies (20 atoms, 36 k-points, with a search for the band edges over many further k-points): 10 min on 16 vCPUs (AMD EPYC)."]}}